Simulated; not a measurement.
{"formula": "BiGa2Se4", "space_group": "P4/nnc", "property": "refractive index and optical absorption", "method": {"name": "r²SCAN+rVV10 by independent particles, moved to HSE06's gap, without excitons, local fields, phonons or spin–orbit coupling", "program": "dft", "known_error": "In our tests on 54 crystals with direct gaps over 1.2 eV, it missed the refractive index measured below the gap by 3% on average, while Abbe numbers were about a quarter too high, and absorption near the edge was often only half the measured."}, "notes": ["If p, d or f levels of Bi form a band edge, spin–orbit coupling mixes them, which can brighten a weak or forbidden transition, though not one that parity forbids.", "The onsets share the error of HSE06's gap. In our tests on 56 compounds of Tl, Pb or Bi, HSE06 without spin–orbit coupling missed the measured gap by 0.5 eV on average, and was usually too wide.", "The remaining notes are on the crystal's structure and ground state.", "Without spin–orbit coupling, the gap in r²SCAN+rVV10 of a compound of Pb, Bi or Po can be far wider than the real one, as it is in PbTe and Bi₂Te₃.", "With spin–orbit coupling a gap in r²SCAN+rVV10 is usually too narrow, so it needn't be nearer the real one than the gap without."], "caution": "Some of these results are doubtful; see the notes after them.", "values": {"refractive_index_at_long_wavelengths": 2.87, "electronic_permittivity": 8.21, "refractive_index_at_589_nm": 3.18, "refractive_index_at_589_nm_by_polarisation": {"across c": 3.23, "along c": 3.1}, "birefringence_at_long_wavelengths": 0.077, "birefringence_at_589_nm": 0.126, "abbe_number": 6.7, "onset_of_direct_absorption_at_1_per_μm_eV": 2.93, "onset_above_band_gap_eV": 0.12, "onset_of_direct_absorption_at_10_per_μm_eV": 3.03, "direct_absorption_at_589_nm_per_μm": 0, "efficiency_of_an_ideal_solar_cell_0.5_μm_thick_by_direct_absorption_percent": 5.4}, "structure": {"origin_choice": 2, "cell": {"a": 7.752, "c": 12.547}, "sites": [["Bi", "4e", 0.25, 0.25, 0.1241], ["Ga", "4c", 0.25, 0.75, 0.75], ["Ga", "4d", 0.25, 0.75, 0], ["Se", "16k", 0.0746, 0.5892, 0.1254]], "relaxed_in": "r²SCAN+rVV10", "starting_structure": "a calculated one from the Materials Project"}, "ground_state": {"method": "r²SCAN+rVV10", "program": "dft", "energy_above_hull_meV_per_atom": 0, "magnetic_order": "none"}, "notes_on_the_results": {"notes": ["Every transition is moved up by 0.44 eV, which makes the least direct gap 2.86 eV, as in HSE06. The band gap in HSE06 is 2.81 eV, and without phonons nothing is absorbed between the two.", "The transition across r²SCAN+rVV10's least direct gap, at A, is weak: its Kane energy 2|p|²/m is 0.78 eV, as a mean over polarisations (1.2 across c and 0.00 along c). Several states lie at each end, and the Kane energy is summed over those at one end. The first transition at that point whose mean Kane energy is 1 eV or more lies 0.06 eV higher.", "The polarisations' onsets lie close together: their spread, from where one reaches 1 per μm to where all do, is 0.07 eV.", "Up to 10 eV, the mean ε₂, smoothed, has peaks of 17 at 4.1 eV and 7.5 at 7.4 eV.", "Sunlight (AM1.5G) offers 3.1 mA/cm² above the band gap of 2.81 eV, of which a film 500 nm thick on a mirror, with no reflection at its front, absorbs 2.4 by direct transitions. With only the radiative loss of a perfect absorber with that gap, a film's efficiency would be 5.4%.", "Spin–orbit coupling, which is left out, narrows the least direct gap by 0.68 eV, and may move the onsets by as much. The Abbe number would be lower, with the edge so near to blue light. A solar cell's efficiency could be far from this one.", "The remaining notes are on the crystal's structure and ground state.", "The ground state's band edges weren't searched for again with spin–orbit coupling, so its gap with that may be too wide."]}, "run_times": {"this_property": ["HSE06 single point with band energies (28 atoms, 18 k-points, bands at 7 k-points): 59 s on 32 vCPUs (Intel Xeon).", "r²SCAN+rVV10 single point with independent-particle optics, 2 runs (28 atoms, 36 k-points): 32 s (1 k-point for the optics, 50 empty bands) and 14 min (135 empty bands) on 16 vCPUs (AMD EPYC).", "Together these used 4.3 vCPU-hours."]}}